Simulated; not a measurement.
{"material": "amorphous SiO₂/largely crystalline HfO₂ with an oxide layer of 75% Lu and 25% W", "family": "dipole layers between amorphous silica and largely crystalline hafnia", "design": {"dopant": "W", "codopant": "Lu", "share": 75}, "added_cations_1e14_per_cm2": {"Lu": 5.44, "W": 1.81}, "method": "Learned potentials made this structure. NEP89 quenched the two films, and PET-MAD relaxed them, and then, with every mass set to 25 u, melted the middle of the stack at 5000 K, held it at 3200 K for 4.5 ps, cooled it to 1400 K in 9 ps and then to 100 K, and relaxed it. r²SCAN at 500 eV (PAW, Γ point, dipole correction) then relaxed it for up to 12 steps, towards 0.12 eV/Å. Atoms tagged 0 stayed where the potentials put them, and those tagged 2 moved as one body. The undoped stacks' and crystalline oxides' values were calculated beforehand in the DFT code, with the same PAW files. A threshold shift is the vacuum step of a blank, which is the same stack with a layer of HfO₂, less this stack's.", "check_against_measurements": "This method missed its check: for six elements, differences between mean shifts were 0.32 V off, where 0.25 was allowed and predicting no change gives 0.44. That supports a large change's direction, and not its size. The other quantities are unchecked. No measured shift was compared for Lu. No measured shift was compared for W.", "limits": "There is no silicon channel, gate metal or fixed charge, and the layer was put at the interface by hand. The potentials have no explicit long-range electrostatics. PET-MAD's energies favour large dipoles more than r²SCAN's do, so it probably exaggerates differences between layers. The slab's free faces can set its gap. The melt's height is fixed by an assumed volume for each oxide, which the added thickness mostly repeats.", "note": "This is one small glass. Its step scatters from glass to glass by 0.6 to 1.2 V, depending on the layer, so only the mean of many is a prediction. A state's shares are as the DFT code divides it among the atoms, and another division would give other shares.", "zero_of_the_shifts": "The blank only adds HfO₂ to HfO₂, which should shift nothing, yet its vacuum step lies 0.26 ± 0.05 V from that of the stack with no layer, for an unknown cause. So the zero of these shifts is unsure by about that much, and those from the blank were mostly more negative than the measured ones. This layer's mean shift is negative from the blank and positive from the stack with no layer, so the calculation doesn't show which way it moves a threshold.", "threshold_shift_of_all_cells_V": {"mean": -0.104, "standard_error": 0.07, "cells": 127, "mean_from_the_stack_with_no_layer": 0.164}, "r2SCAN": {"vacuum_step_hafnia_less_silica_eV": -0.896, "slab_gap_eV": 2.854, "highest_filled_state_shares": {"Si": 0.0, "O": 0.93, "Hf": 0.06, "W": 0.0, "Lu": 0.0}, "lowest_empty_state_shares": {"Si": 0.0, "O": 0.39, "Hf": 0.05, "W": 0.56, "Lu": 0.0}, "threshold_shift_V": -0.97, "largest_force_left_eV_per_angstrom": 0.123, "dopants": {"Lu": {"effective_coordination_number": 4.82, "oxygen_bond_angstrom": 2.188, "share_of_its_oxygens_on_Si": 0.52, "share_of_its_oxygens_on_Hf": 0.52}, "W": {"effective_coordination_number": 4.75, "oxygen_bond_angstrom": 1.842, "share_of_its_oxygens_on_Si": 0.22, "share_of_its_oxygens_on_Hf": 0.56}}, "Si_O_Si_bridges": 42, "oxygens_on_one_Si": 12, "O_O_bonds": 0}, "structure_from_the_learned_potentials": {"cell_angstrom": [10.5, 10.5, 30.0], "elements": "Si O O O O Si O Si O O O O O O O O Si O O O O Si Si O Si Si Si Si O O O O O O O O O Si O O O Si Si O O O Si O Si Si Si Si O O Si O O O O O O O Si Si O O Si Si O Si O O O O O O O Hf O O O O O O Hf Hf Hf Hf Hf Hf Hf O O Hf Hf Hf Hf Hf Hf Hf Hf Hf Hf O O O O O Hf O O O Hf O O Hf O O O O O O O O O O O O O Hf O O Hf O O O O O Hf O O O O O W O O O O Lu O W Lu O O O Lu O O O Lu O O O O Lu Lu", "tags": "00000110011001011111111110001000100000011011111001110100100101001111111022111212111212111222212111111221221221112122111222122212221122221112211211111111111111111111111", "positions_angstrom": [[9.438, 1.567, 7.569], [3.667, 6.087, 7.728], [10.252, 8.343, 5.948], [7.912, 2.169, 7.722], [0.241, 3.894, 8.85], [1.666, 5.601, 12.326], [4.953, 9.932, 16.477], [0.986, 3.529, 7.477], [6.335, 0.138, 7.483], [5.719, 6.316, 12.263], [5.748, 0.228, 11.289], [3.45, 8.221, 9.252], [4.907, 9.695, 5.592], [1.727, 10.224, 9.797], [9.073, 8.654, 8.448], [8.427, 4.676, 15.6], [8.101, 3.718, 14.322], [7.793, 4.58, 12.97], [0.846, 5.619, 10.911], [9.854, 1.878, 16.683], [3.061, 6.444, 12.345], [6.351, 6.375, 10.79], [9.529, 9.542, 11.988], [0.657, 0.836, 18.725], [10.218, 4.968, 9.941], [6.342, 1.71, 7.839], [2.511, 9.424, 8.662], [1.383, 8.343, 6.152], [2.503, 4.116, 12.248], [2.467, 2.821, 7.599], [5.47, 8.047, 7.532], [5.261, 2.635, 7.022], [10.376, 9.05, 13.247], [9.355, 0.16, 6.788], [1.267, 4.969, 6.803], [10.402, 2.577, 6.713], [9.43, 6.233, 9.188], [3.481, 10.419, 6.003], [10.253, 1.352, 8.963], [9.74, 8.355, 10.902], [5.184, 6.4, 9.704], [2.72, 5.62, 6.482], [6.04, 1.656, 15.023], [4.304, 2.505, 11.617], [5.765, 1.934, 9.344], [5.55, 8.875, 13.205], [2.628, 2.487, 11.993], [7.583, 8.795, 6.203], [6.082, 9.27, 6.668], [5.68, 1.794, 10.933], [6.395, 10.079, 12.654], [8.899, 7.675, 9.712], [2.229, 6.995, 5.718], [9.277, 2.698, 14.044], [9.071, 9.065, 6.859], [2.196, 9.582, 5.433], [10.2, 0.4, 11.39], [1.453, 8.596, 7.758], [3.56, 4.339, 5.815], [7.404, 7.532, 10.347], [3.37, 10.364, 7.644], [7.005, 4.923, 10.496], [4.518, 7.212, 8.541], [3.714, 2.834, 6.502], [2.129, 6.683, 17.109], [9.32, 3.968, 10.88], [0.846, 9.25, 14.517], [7.831, 3.956, 11.471], [1.682, 2.073, 10.746], [0.683, 0.899, 10.21], [6.233, 0.817, 13.693], [3.457, 1.497, 5.572], [0.317, 9.799, 22.54], [3.822, 2.026, 22.748], [0.692, 4.227, 16.087], [6.551, 3.167, 14.687], [3.853, 8.794, 18.94], [7.32, 0.553, 24.129], [5.614, 3.342, 20.888], [7.316, 9.799, 22.542], [2.198, 0.891, 20.611], [5.259, 6.232, 17.487], [2.079, 3.621, 20.831], [5.568, 6.96, 24.56], [7.369, 4.347, 20.34], [3.82, 0.552, 24.128], [9.612, 3.744, 17.246], [7.231, 10.149, 20.529], [2.112, 7.684, 18.93], [2.068, 8.39, 23.025], [9.069, 3.144, 23.044], [9.067, 4.518, 24.514], [2.07, 1.703, 24.564], [9.357, 7.28, 19.241], [5.569, 8.39, 23.024], [0.251, 10.17, 20.399], [2.054, 2.314, 19.094], [0.077, 10.416, 17.025], [5.394, 7.379, 19.245], [4.053, 4.572, 20.416], [3.862, 10.171, 20.476], [7.318, 5.81, 24.139], [3.818, 5.81, 24.139], [5.622, 8.575, 20.92], [9.068, 6.959, 24.56], [5.567, 9.764, 24.492], [0.404, 3.573, 18.818], [2.066, 4.518, 24.513], [5.57, 3.142, 23.045], [5.822, 5.736, 20.326], [7.002, 0.932, 16.131], [2.003, 8.758, 20.815], [0.318, 5.809, 24.138], [2.273, 1.985, 16.789], [3.817, 4.55, 22.56], [0.319, 0.553, 24.128], [7.98, 9.786, 12.378], [8.944, 0.588, 20.35], [0.275, 8.828, 18.71], [0.318, 4.551, 22.558], [5.568, 4.518, 24.513], [7.319, 4.552, 22.558], [6.437, 9.563, 18.609], [0.319, 2.028, 22.749], [9.071, 9.762, 24.493], [2.067, 6.959, 24.558], [5.578, 0.667, 20.665], [3.819, 7.274, 22.743], [0.318, 7.273, 22.741], [9.069, 8.389, 23.025], [0.732, 6.384, 19.733], [8.892, 5.775, 20.481], [2.07, 3.142, 23.045], [9.07, 1.702, 24.566], [7.318, 7.273, 22.742], [7.321, 2.028, 22.75], [9.066, 3.331, 20.952], [9.533, 6.185, 17.426], [0.129, 4.625, 20.525], [5.572, 1.702, 24.567], [2.07, 9.765, 24.493], [3.513, 3.764, 18.62], [9.092, 8.612, 20.817], [3.814, 9.798, 22.54], [3.529, 0.611, 16.875], [7.415, 7.252, 18.714], [4.158, 5.611, 14.799], [0.814, 5.795, 13.656], [3.498, 6.362, 19.641], [0.457, 6.354, 15.737], [4.527, 1.778, 15.603], [6.896, 9.695, 16.867], [4.019, 7.659, 13.791], [0.663, 0.284, 15.063], [6.984, 2.57, 11.541], [2.26, 9.861, 16.954], [0.723, 2.406, 14.828], [7.809, 4.203, 18.336], [2.241, 1.853, 13.38], [3.839, 0.986, 18.599], [3.572, 5.189, 16.872], [2.328, 8.722, 14.272], [6.986, 8.151, 16.01], [8.656, 9.848, 17.284], [0.125, 8.518, 15.801], [4.541, 4.759, 12.963], [7.332, 6.038, 16.955]]}, "structure_after_r2SCAN": {"cell_angstrom": [10.5, 10.5, 30.0], "elements": "Si O O O O Si O Si O O O O O O O O Si O O O O Si Si O Si Si Si Si O O O O O O O O O Si O O O Si Si O O O Si O Si Si Si Si O O Si O O O O O O O Si Si O O Si Si O Si O O O O O O O Hf O O O O O O Hf Hf Hf Hf Hf Hf Hf O O Hf Hf Hf Hf Hf Hf Hf Hf Hf Hf O O O O O Hf O O O Hf O O Hf O O O O O O O O O O O O O Hf O O Hf O O O O O Hf O O O O O W O O O O Lu O W Lu O O O Lu O O O Lu O O O O Lu Lu", "tags": "00000110011001011111111110001000100000011011111001110100100101001111111022111212111212111222212111111221221221112122111222122212221122221112211211111111111111111111111", "positions_angstrom": [[9.438, 1.567, 7.569], [3.667, 6.087, 7.728], [10.252, 8.343, 5.948], [7.912, 2.169, 7.722], [0.241, 3.894, 8.85], [1.782, 5.542, 12.265], [5.568, 9.65, 16.526], [0.986, 3.529, 7.477], [6.335, 0.138, 7.483], [5.752, 6.598, 12.305], [5.799, 0.208, 11.353], [3.45, 8.221, 9.252], [4.907, 9.695, 5.592], [1.732, 10.222, 9.788], [9.073, 8.654, 8.448], [9.203, 4.664, 15.523], [8.702, 3.597, 14.394], [7.927, 4.32, 13.125], [0.937, 5.59, 10.86], [10.434, 1.681, 16.697], [3.209, 6.332, 12.226], [6.369, 6.465, 10.836], [9.624, 9.525, 12.006], [1.266, 0.549, 18.725], [10.252, 4.994, 9.927], [6.342, 1.71, 7.839], [2.511, 9.424, 8.662], [1.383, 8.343, 6.152], [2.543, 4.022, 12.261], [2.467, 2.821, 7.599], [5.47, 8.047, 7.532], [5.261, 2.635, 7.022], [10.442, 9.037, 13.282], [9.355, 0.16, 6.788], [1.267, 4.969, 6.803], [10.402, 2.577, 6.713], [9.43, 6.233, 9.188], [3.481, 10.419, 6.003], [10.253, 1.352, 8.963], [9.826, 8.349, 10.896], [5.247, 6.421, 9.695], [2.72, 5.62, 6.482], [6.695, 1.486, 15.126], [4.431, 2.564, 11.508], [5.761, 1.871, 9.329], [5.697, 9.092, 13.493], [2.769, 2.428, 11.918], [7.583, 8.795, 6.203], [6.082, 9.27, 6.668], [5.778, 1.752, 10.914], [6.543, 10.177, 12.728], [8.96, 7.689, 9.719], [2.229, 6.995, 5.718], [9.9, 2.671, 13.931], [9.071, 9.065, 6.859], [2.196, 9.582, 5.433], [10.258, 0.397, 11.398], [1.453, 8.596, 7.758], [3.56, 4.339, 5.815], [7.472, 7.52, 10.346], [3.37, 10.364, 7.644], [6.809, 4.891, 10.832], [4.518, 7.212, 8.541], [3.714, 2.834, 6.502], [2.692, 6.437, 17.102], [9.288, 4.081, 10.862], [1.087, 9.067, 14.421], [7.867, 3.908, 11.561], [1.741, 2.07, 10.715], [0.708, 0.908, 10.205], [6.593, 1.071, 13.586], [3.457, 1.497, 5.572], [0.95, 9.473, 22.546], [4.454, 1.699, 22.754], [1.374, 4.013, 16.094], [7.422, 2.928, 15.218], [4.436, 8.491, 18.922], [7.952, 0.227, 24.134], [6.24, 3.022, 20.892], [7.948, 9.472, 22.547], [2.791, 0.573, 20.651], [5.801, 5.893, 17.442], [2.705, 3.297, 20.846], [6.2, 6.634, 24.565], [7.992, 4.014, 20.342], [4.452, 0.225, 24.133], [10.271, 3.539, 17.299], [7.843, 9.81, 20.52], [2.712, 7.364, 18.953], [2.701, 8.064, 23.03], [9.701, 2.817, 23.05], [9.699, 4.191, 24.519], [2.702, 1.377, 24.57], [9.957, 6.977, 19.27], [6.201, 8.063, 23.03], [0.87, 9.866, 20.408], [2.67, 2.006, 19.125], [0.632, 10.168, 17.03], [5.98, 7.065, 19.229], [4.68, 4.258, 20.408], [4.468, 9.846, 20.482], [7.95, 5.483, 24.144], [4.45, 5.484, 24.144], [6.232, 8.229, 20.915], [9.7, 6.632, 24.565], [6.199, 9.438, 24.497], [1.034, 3.288, 18.832], [2.699, 4.191, 24.519], [6.202, 2.815, 23.051], [6.449, 5.393, 20.266], [7.679, 0.397, 15.838], [2.632, 8.442, 20.831], [0.95, 5.483, 24.143], [2.888, 1.716, 16.772], [4.449, 4.223, 22.565], [0.952, 0.227, 24.133], [8.066, 9.74, 12.351], [9.563, 0.256, 20.357], [0.894, 8.529, 18.716], [0.95, 4.225, 22.564], [6.2, 4.192, 24.518], [7.951, 4.225, 22.564], [7.024, 9.226, 18.61], [0.951, 1.702, 22.754], [9.704, 9.436, 24.498], [2.7, 6.633, 24.563], [6.197, 0.326, 20.684], [4.451, 6.947, 22.748], [0.95, 6.946, 22.746], [9.701, 8.062, 23.03], [1.338, 6.086, 19.784], [9.504, 5.448, 20.48], [2.703, 2.816, 23.05], [9.702, 1.376, 24.572], [7.95, 6.946, 22.747], [7.953, 1.701, 22.756], [9.699, 3.018, 20.956], [10.158, 5.866, 17.508], [0.752, 4.324, 20.55], [6.204, 1.376, 24.572], [2.702, 9.438, 24.498], [4.1, 3.478, 18.62], [9.713, 8.29, 20.84], [4.446, 9.472, 22.545], [4.131, 0.336, 16.892], [8.009, 6.919, 18.725], [4.424, 5.394, 14.643], [0.964, 5.77, 13.596], [4.112, 6.067, 19.694], [0.926, 6.126, 15.733], [5.241, 1.595, 15.826], [7.493, 9.332, 16.85], [4.302, 7.578, 13.739], [1.088, 0.074, 15.053], [7.147, 2.476, 11.408], [2.846, 9.601, 16.834], [1.255, 2.192, 14.848], [8.428, 3.883, 18.319], [2.61, 1.65, 13.269], [4.382, 0.66, 18.642], [4.064, 4.886, 16.786], [2.506, 8.527, 13.979], [7.622, 7.778, 16.032], [9.228, 9.591, 17.36], [0.551, 8.291, 15.762], [4.653, 4.761, 12.69], [7.898, 5.688, 16.992]]}, "run_times": ["melt and quench of 2 cells with the learned potential PET-MAD, 64 runs (167 atoms): 3,317 to 6,830 s each on 4 vCPUs (AMD EPYC).", "r²SCAN relaxation, 128 runs (167 atoms): 148 to 882 s each on 16 vCPUs (AMD EPYC, Intel Xeon).", "HSE06 single point, 4 runs (167 atoms): 535 to 853 s each on 16 vCPUs (AMD EPYC, Intel Xeon)."]}